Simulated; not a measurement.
{"formula": "La2Ru2Ge2B", "space_group": "C2/m", "property": "Mössbauer parameters", "of": {"nucleus": "99Ru"}, "method": {"name": "r²SCAN", "program": "dft", "known_error": "In our tests its isomer shifts missed 11 measured ones by 0.06 mm/s on average, of a range of 1.9."}, "notes": ["The parameters are for atoms at rest. Velocities are for the γ ray of 89.4 keV. The coupling is eQVzz, for the excited level's tabulated quadrupole moment Q of +231 mb (Stone, IAEA, INDC(NDS)-0833, 2021).", "The isomer shift is against Ru metal, from the density at the nucleus by a straight line that is fitted to the measured shifts of 11 sites. Four of those are complex ions, which we calculated in salts of our own choice. We haven't compared this nucleus's calculated couplings with measured ones."], "structure": {"cell": {"a": 11.506, "b": 4.337, "c": 7.377, "beta": 130.08}, "sites": [["La", "4i", 0.4409, 0, 0.1814], ["Ru", "4i", 0.2025, 0, 0.3121], ["Ge", "4i", 0.1754, 0, 0.6178], ["B", "2a", 0, 0, 0]], "relaxed_in": "r²SCAN", "starting_structure": "a calculated one from the Alexandria database"}, "values": {"sites": {"Ru": {"isomer_shift_mm_per_s": -0.19, "quadrupole_coupling_mm_per_s": 0.19, "Vzz_1e21_V_per_m2": 2.44, "asymmetry": 0.52, "Vzz_axis": "at 89° to its shortest bond (to B)"}}}, "ground_state": {"method": "r²SCAN", "program": "dft", "energy_above_hull_meV_per_atom": 0, "magnetic_order": "none"}, "notes_on_the_results": {"notes": ["By Löwdin's projections, Ru's d orbitals hold 7.36 electrons, and dxy + dx²−y² − (dxz + dyz)/2 − dz² is −0.04, with z along the axis of Vzz. These counts move charge from anions to cations, so they compare only between sites with like neighbours, and to about 0.03 electron. A positive imbalance makes Vzz more positive, but uneven p orbitals, which aren't counted, often outweigh it."]}, "run_times": {"this_property": ["r²SCAN single point with electric field gradients, 2 runs (7 atoms): 19 s (1,536 k-points) and 37 s (2,880 k-points) on 16 vCPUs (AMD EPYC).", "r²SCAN single point (7 atoms, 672 k-points): 14 s on 16 vCPUs (AMD EPYC).", "Together these used 19 vCPU-minutes."]}}